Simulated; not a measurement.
{"formula": "Ac2SeF4", "space_group": "R-3m", "property": "effective masses", "method": {"name": "r²SCAN without spin–orbit coupling or phonons, as the bare bands' conductivity masses, averaged over each edge's carriers at 300 K", "program": "The DFT code and BoltzTraP2 26.3.1", "known_error": "In our tests against HSE06 with spin–orbit coupling, r²SCAN's mean masses were 8% off for the electrons of 12 semiconductors and 13% off for the holes of nine, which were mostly too light."}, "notes": ["A carrier's mass is the harmonic mean over directions.", "The distance to the next band is the least at one k-point, among the states within 0.1 eV of the edge.", "Spin–orbit coupling on its heavy atoms can change the masses markedly.", "Spin–orbit coupling splits a degenerate valence top, and can make the holes' density-of-states mass lighter.", "Values are capped at 50 mₑ. A heavier mass is only rough, and the interpolation's noise can make it far too light.", "Coordinates of k are in the reciprocal axes of the conventional cell.", "The remaining notes are on the crystal's structure and ground state.", "The gap of a halide in r²SCAN is typically 25 to 35% too narrow, by our tests.", "With spin–orbit coupling a gap in r²SCAN is usually too narrow, so it needn't be nearer the real one than the gap without."], "structure": {"cell": {"a": 4.326, "c": 23.972}, "sites": [["Ac", "6c", 0, 0, 0.2432], ["Se", "3a", 0, 0, 0], ["F", "6c", 0, 0, 0.1383], ["F", "6c", 0, 0, 0.4322]], "relaxed_in": "r²SCAN", "starting_structure": "a calculated one from the Alexandria database"}, "values": {"electron_mass_mₑ": 0.6, "electron_masses_by_direction_mₑ": {"in the ab plane": 0.56, "along c": 0.7}, "electron_density_of_states_mass_mₑ": 0.58, "effective_density_of_conduction_states_at_300_K_per_cm3": 1.1e+19, "conduction_bottom_at": "zone-boundary point k = (0, 0, 1.5)", "distance_to_the_next_conduction_band_eV": 1.01, "hole_mass_mₑ": 1.7, "hole_masses_by_direction_mₑ": {"in the ab plane": 1.2, "along c": "over 50"}, "hole_density_of_states_mass_mₑ": 4.7, "effective_density_of_valence_states_at_300_K_per_cm3": 2.6e+20, "valence_top_at": "zone-boundary point k = (0, 0, 1.5)", "distance_to_the_next_valence_band_eV": 0.0}, "ground_state": {"method": "r²SCAN", "program": "dft", "energy_above_hull_meV_per_atom": 0, "magnetic_order": "none"}, "notes_on_the_results": {"notes": ["Holes, whose edge lies at the zone-boundary point k = (0, 0, 1.5): 1.16 mₑ in the ab plane and 250 along c, with a harmonic mean of 1.73. Their density-of-states mass, with all bands and valleys, is 4.71 mₑ. Two bands meet at the edge, to within 5 meV."]}, "run_times": {"this_property": ["r²SCAN single point with band energies, 3 runs (7 atoms, 81 k-points): from 9 s (bands at 50 k-points) to 19 s (bands at 195 k-points) on 4 vCPUs (AMD EPYC), summing to 46 s.", "r²SCAN single point with band energies, 2 runs (7 atoms, 81 k-points, bands at 320 k-points): 11 s each on 16 vCPUs (AMD EPYC).", "BoltzTraP2, band interpolation and Boltzmann transport (7 atoms, 3 bands, 388 irreducible k-points): 5 s on 4 vCPUs (Intel Xeon).", "Together these used 9.3 vCPU-minutes."]}}